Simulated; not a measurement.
{"material": "Hf0.5Zr0.5O2 with uncompensated vacancies on 3.12% of the O sites, as a (001) film at 0% biaxial strain", "series": ["Hf0.5Zr0.5O2 with n uncompensated anion vacancies, in a cell of 32 formula units, as a (001) film at 0% strain: the number n changes", "Fluorite oxides with 2 uncompensated anion vacancies, in a cell of 32 formula units, as a (001) film at 0% strain: the host changes", "Hf0.5Zr0.5O2 with 2 uncompensated anion vacancies, in a cell of 32 formula units, as a (001) film: the strain changes"], "method": "Plane-wave PAW DFT in our DFT code, with static nuclei, in a neutral periodic cell of 32 formula units, Hf16Zr16O62. Structures were searched with the learned potential PET-MAD, which also proposed the steps, and relaxed on r²SCAN+rVV10's forces at the k-point (¼, ¼, ¼). Values in r²SCAN, PBEsol and LDA are each relaxed again in that functional, on its own lattice, and HSE06's are single points on the r²SCAN+rVV10 structures. Energies, gaps and charges are taken on four k-points that include Γ, after a search for lower electronic states, which also tries spin in the main method, and in the others if the gap is narrow. A gap is between the last filled and the first empty level there, a defect's included. The smooth cutoff is centred at 570 eV, or 510 eV in HSE06. The film is a bulk cell with no surfaces, whose plane is held at this strain from the same composition's stress-free polar phase (positive is tensile). It can stretch and shear out of that plane. The polar phase's long axis is a, its polar and spacer layers alternate along b, and its polar axis is c. Space groups are those of the pure oxides. The starting state was tested for a plateau by relaxing its atoms further, towards 0.001 eV/Å, and then its cell if they moved, and any fall of over 0.5 meV per formula unit was kept. The reversed states and any minimum on a route weren't tested so. The cations are in one fixed quasi-random arrangement. Coordinations are Hoppe's effective ones, with their weighted bond lengths. The dopants' and vacancies' sites aren't searched again in the reversed state, so it can differ in energy. Uniform reversal is a climbing elastic band on which the rows of anions along c are held in step, as is the ions' net shift along a and b. The atoms are otherwise free. A barrier is its top over the starting state. That top wasn't tested for a second unstable direction, so a lower way may lie beside it. The polarisation is half the charge that a reversal moves along c, by Berry phases. Those phases, and the images' and the reversed state's energies, are at (¼, ¼, ¼). The steepest slope is the field along c at which the band's own path would run downhill throughout. Nothing is relaxed in a field, so it only estimates the intrinsic coercive field. Real films switch by nuclei and moving walls, at lower fields. The free path holds no atoms, and its barrier depends on the cell's size. It was searched with PET-MAD, on which its way between the saddles rests. The other methods have only the saddle that is highest in the main one. PET-MAD would relax an uncompensated vacancy as a charged one, so it searched with those filled, and DFT refined the summits with them empty. So a path that begins at such a vacancy wasn't looked for.", "known_errors": ["The checks against measurements give mean differences, for r²SCAN+rVV10 unless another method is named. Our marks were set beforehand. A value's is in brackets, and changes between compositions or stresses have to be within 50% of their size, with 80% going the right way.", "The polarisation by the tetragonal route, against spontaneous ones inferred from Y-doped HfO2 films: 12% off on 3 values (mark 20%). This met our marks.", "That polarisation, against √3 times the remanent one of (111) HfO2 films with Ce, Y or Zr: 2.1 times as large on 5 values (mark 20%); the changes are 46% off; 2 of 2 go the right way. This missed our marks. A remanent value counts only the part of a film that is polar and switches.", "The steepest slope of a uniform reversal's energy against its polarisation, on the route where it's least, against the coercive fields along c of (111) HfO2 films with Ce, Y or Zr: 7.7 times as large on 5 values (mark 50%). This missed our marks. Films switch by nuclei and moving walls.", "Barriers have no measured values. Other dopants weren't checked, nor the effects of vacancies or strain.", "VASP's r²SCAN+rVV10 differs by 4% on 22 barriers (of 74 meV per formula unit on average).", "In undoped crystals, on 24 barriers (of 106 meV per formula unit on average), the differences from the RPA are 5% for r²SCAN+rVV10, 7% for r²SCAN, 5% for PBEsol, 9% for LDA and 12% for HSE06.", "The free path is searched twice, the second time harder, and the lower sound one is kept. ", "Our DFT code warns that the Berry phases' mesh is coarse, but 2×2×4 k-points changed 15 polarisations by 0.3% at most.", "Another quasi-random arrangement of the dopants changed 48 uniform barriers by 11% on average, and 37 meV per formula unit at most."], "doubts": ["Some of these results are doubtful; see the notes after them."], "starting_state": {"r²SCAN+rVV10": {"a_b_c_A": [5.247, 5.041, 5.044], "volume_per_cation_site_A3": 33.35, "by_element": {"Hf": {"coordination": 6.7, "bond_A": 2.132, "bader_charge_e": 2.71}, "Zr": {"coordination": 6.4, "bond_A": 2.14, "bader_charge_e": 2.55}, "O": {"coordination": 3.4, "bond_A": 2.135, "bader_charge_e": -1.36}}, "mean_anion_shifts_from_fluorite_A": {"tetragonal_along_a": 0.365, "polar_along_c": 0.306, "antipolar_along_c": 0.302}, "mean_stress_in_the_plane_GPa": 0.0}, "gap_eV": {"r²SCAN+rVV10": 1.73, "HSE06": 2.37}}, "uniform_reversal": {"by the tetragonal structure": {"motion": "The threefold oxygens go back through their fluorite sites, and the same layers end polar.", "barrier_meV_per_formula_unit": null, "polarisation_uC_per_cm2": {"r²SCAN": 53.8, "PBEsol": 56.6, "LDA": 59.1}, "no_polarisation": {"r²SCAN+rVV10": "The Berry phase's branch couldn't be followed from one image to the next."}, "reversed_state's_energy_meV_per_formula_unit": {"r²SCAN+rVV10": 0.8, "r²SCAN": 0.9, "PBEsol": 0.8, "LDA": 0.7}, "no_field": "In r²SCAN, PBEsol and LDA the band takes another way, or is too irregular for one.", "r²SCAN+rVV10": {"tetragonal_minimum": "yes", "images": {"energy_meV_per_formula_unit": [0.0, 25.7, 63.8, 67.1, 50.4, 64.2, 58.8, 63.4, 66.1, 53.1, 28.6, 7.7, 0.8], "largest_force_left_eV_per_A": 2.58}}, "top": {"r²SCAN+rVV10": {"a_b_c_A": [5.247, 5.041, 5.114], "angles_deg": [89.8, 93.9, 90.0], "volume_per_cation_site_A3": 33.74, "by_element": {"Hf": {"coordination": 6.4, "bond_A": 2.111, "bader_charge_e": 2.71}, "Zr": {"coordination": 6.1, "bond_A": 2.127, "bader_charge_e": 2.55}, "O": {"coordination": 3.3, "bond_A": 2.121, "bader_charge_e": -1.36}}, "mean_anion_shifts_from_fluorite_A": {"tetragonal_along_a": 0.386, "polar_along_c": 0.195, "antipolar_along_c": 0.274}, "mean_stress_in_the_plane_GPa": -3.5}, "gap_eV": {"r²SCAN+rVV10": 1.05, "HSE06": 1.62}}}, "with the layers changing roles": {"motion": "The spacer layers turn polar as the polar ones turn into spacers. Halfway is the Pbcn structure, or the tetragonal one where the antipolar shift vanishes.", "barrier_meV_per_formula_unit": null, "polarisation_uC_per_cm2": {"r²SCAN+rVV10": 54.9, "r²SCAN": 52.7, "PBEsol": 55.5}, "no_polarisation": {"LDA": "The gap falls under 0.15 eV on this route."}, "reversed_state's_energy_meV_per_formula_unit": {"r²SCAN+rVV10": 15.9, "r²SCAN": 15.9, "PBEsol": 14.9, "LDA": 13.9}, "no_field": "In r²SCAN+rVV10, r²SCAN and PBEsol the band takes another way, or is too irregular for one.", "antipolar_shift_near_halfway_A": {"r²SCAN+rVV10": 0.0, "r²SCAN": 0.24, "PBEsol": 0.05, "LDA": 0.02}, "r²SCAN+rVV10": {"anions'_mean_travel_against_the_cations_A": 0.583, "effective_charge_of_an_anion_over_that_travel_e": -2.02, "images": {"charge_switched_uC_per_cm2": [0.0, 18.3, 34.5, 46.1, 53.4, 59.7, 51.9, 56.5, 65.9, 75.7, 86.7, 96.8, 109.7], "energy_meV_per_formula_unit": [0.0, 49.5, 85.9, 59.0, 66.0, 78.4, 63.2, 60.3, 63.0, 65.9, 57.0, 35.1, 15.9], "largest_force_left_eV_per_A": 3.05}}, "top": {"r²SCAN+rVV10": {"a_b_c_A": [5.247, 5.041, 5.144], "angles_deg": [89.9, 95.7, 90.0], "volume_per_cation_site_A3": 33.85, "by_element": {"Hf": {"coordination": 6.5, "bond_A": 2.112, "bader_charge_e": 2.71}, "Zr": {"coordination": 6.0, "bond_A": 2.119, "bader_charge_e": 2.56}, "O": {"coordination": 3.3, "bond_A": 2.117, "bader_charge_e": -1.36}}, "mean_anion_shifts_from_fluorite_A": {"tetragonal_along_a": 0.356, "polar_along_c": 0.096, "antipolar_along_c": 0.209}, "moment_muB": 2.0, "mean_stress_in_the_plane_GPa": -5.0}, "gap_eV": {"r²SCAN+rVV10": 0.43, "HSE06": 0.94}}}, "across the cation planes": {"motion": "The threefold oxygens go on through a plane of cations, by the Pbcm structure. That moves charge the opposite way to the other two routes.", "barrier_meV_per_formula_unit": {"r²SCAN+rVV10": 129.0, "r²SCAN": 145.3, "PBEsol": 131.0, "LDA": 121.7, "HSE06": 164.9}, "polarisation_uC_per_cm2": {"r²SCAN+rVV10": 65.5, "r²SCAN": 67.0, "PBEsol": 65.1, "LDA": 64.6}, "steepest_slope_as_a_field_there_and_back_MV_per_cm": {"r²SCAN+rVV10": [14.3, 14.2], "r²SCAN": [15.5, 15.4], "PBEsol": [14.8, 15.0], "LDA": [14.7, 14.5]}, "reversed_state's_energy_meV_per_formula_unit": {"r²SCAN+rVV10": 1.0, "r²SCAN": 0.8, "PBEsol": 1.5, "LDA": 1.6}, "r²SCAN+rVV10": {"anions'_mean_travel_against_the_cations_A": 0.692, "effective_charge_of_an_anion_over_that_travel_e": -2.03, "images": {"charge_switched_uC_per_cm2": [0.0, 7.4, 17.3, 30.6, 47.1, 65.6, 83.7, 100.1, 113.5, 123.4, 130.9], "energy_meV_per_formula_unit": [0.0, 7.8, 32.4, 71.8, 111.6, 128.8, 111.9, 72.3, 32.9, 8.7, 1.0], "largest_force_left_eV_per_A": 0.05}}, "top": {"r²SCAN+rVV10": {"a_b_c_A": [5.247, 5.041, 4.873], "volume_per_cation_site_A3": 32.23, "by_element": {"Hf": {"coordination": 6.2, "bond_A": 2.116, "bader_charge_e": 2.7}, "Zr": {"coordination": 5.9, "bond_A": 2.132, "bader_charge_e": 2.54}, "O": {"coordination": 3.1, "bond_A": 2.113, "bader_charge_e": -1.35}}, "mean_anion_shifts_from_fluorite_A": {"tetragonal_along_a": 0.391, "polar_along_c": 0.631, "antipolar_along_c": 0.63}, "mean_stress_in_the_plane_GPa": -0.7}, "gap_eV": {"r²SCAN+rVV10": 2.11, "HSE06": 2.72}}}}, "lowest_free_path_found": {"search": "PET-MAD relaxed 14 paths, towards 3 reversed states. The one that was kept, by its r²SCAN+rVV10 top, began as the route across the cation planes, taken by single rows of oxygen. It has 8 high summits in PET-MAD, of which r²SCAN+rVV10 refined 3.", "barrier_meV_per_formula_unit": {"r²SCAN+rVV10": 37.1, "HSE06": 41.6}, "PET-MAD": {"deepest_well_on_the_way_under_both_polar_states_meV_per_formula_unit": 15}, "r²SCAN+rVV10": {"barrier_eV_per_cell": 1.19, "barrier_over_the_lowest_uniform_one": 0.29, "rows_of_oxygen_at_the_top": {"under a fifth of the way": 0, "on their way": 4, "over four fifths of the way": 4}}, "top": {"r²SCAN+rVV10": {"a_b_c_A": [5.247, 5.041, 5.041], "angles_deg": [87.6, 90.0, 90.0], "volume_per_cation_site_A3": 33.31, "by_element": {"Hf": {"coordination": 6.7, "bond_A": 2.13, "bader_charge_e": 2.71}, "Zr": {"coordination": 6.3, "bond_A": 2.138, "bader_charge_e": 2.54}, "O": {"coordination": 3.4, "bond_A": 2.131, "bader_charge_e": -1.36}}, "mean_anion_shifts_from_fluorite_A": {"tetragonal_along_a": 0.319, "polar_along_c": 0.875, "antipolar_along_c": 0.868}, "mean_stress_in_the_plane_GPa": 0.4}, "gap_eV": {"r²SCAN+rVV10": 1.65, "HSE06": 2.27}}}, "changes": {"from": "Hf0.5Zr0.5O2 with uncompensated vacancies on 3.12% of the O sites, stress-free", "the barrier to uniform reversal across the cation planes, in meV per formula unit": {"r²SCAN+rVV10": 1.6, "r²SCAN": 1.6, "PBEsol": 1.6, "LDA": 2.4, "HSE06": 1.3, "methods_agree_on_the_sign": "too close to tell"}, "the barrier on the lowest free path found, in meV per formula unit": {"r²SCAN+rVV10": -15.0, "methods_agree_on_the_sign": "yes among these, but there is no value in r²SCAN, PBEsol and LDA"}, "the polarisation that reverses across the cation planes, in μC/cm²": {"r²SCAN+rVV10": 0.0, "r²SCAN": 0.0, "PBEsol": 0.0, "LDA": 0.0, "methods_agree_on_the_sign": "too close to tell"}}, "r²SCAN+rVV10_structure_at_the_top_across_the_cation_planes": {"cell_A": [[10.495, 0.0, 0.0], [0.0, 10.082, 0.0], [0.002, 0.005, 9.747]], "fractional_positions": {"Hf": "0.0143 0.0104 0.9747; 0.0167 0.0110 0.4828; 0.9825 0.2415 0.7294; 0.0164 0.5113 0.4883; 0.9853 0.7355 0.2293; 0.2651 0.2405 0.4764; 0.2653 0.7386 0.4787; 0.4847 0.2403 0.2283; 0.4843 0.2397 0.7296; 0.5178 0.5105 0.9794; 0.5143 0.5107 0.4802; 0.4847 0.7379 0.2301; 0.7332 0.0116 0.7219; 0.7644 0.2383 0.9757; 0.7662 0.2416 0.4767; 0.7654 0.7377 0.9723", "Zr": "0.9861 0.2398 0.2276; 0.0141 0.5088 0.9691; 0.9826 0.7463 0.7258; 0.2343 0.0082 0.2260; 0.2339 0.0099 0.7270; 0.2665 0.2416 0.9743; 0.2340 0.5107 0.2221; 0.2350 0.5072 0.7314; 0.2647 0.7407 0.9695; 0.5164 0.0087 0.9792; 0.5146 0.0102 0.4784; 0.4846 0.7415 0.7292; 0.7358 0.0082 0.2293; 0.7349 0.5103 0.2299; 0.7340 0.5080 0.7201; 0.7670 0.7439 0.4822", "O": "0.1245 0.1482 0.1010; 0.1253 0.1470 0.3534; 0.1239 0.1542 0.6026; 0.1228 0.1500 0.8523; 0.0533 0.4266 0.2211; 0.1947 0.4253 0.4871; 0.0484 0.4314 0.7308; 0.1972 0.4300 0.9742; 0.1219 0.6524 0.0912; 0.1249 0.6475 0.3535; 0.1245 0.6506 0.6110; 0.0537 0.9212 0.2246; 0.1967 0.9256 0.4853; 0.0498 0.9353 0.7252; 0.1954 0.9271 0.9735; 0.3758 0.1025 0.1027; 0.3744 0.1015 0.3519; 0.3742 0.1051 0.6023; 0.3759 0.0988 0.8527; 0.3026 0.3253 0.2274; 0.4445 0.3257 0.4726; 0.3023 0.3193 0.7359; 0.4482 0.3244 0.9752; 0.3766 0.6035 0.1012; 0.3742 0.5989 0.3526; 0.3745 0.6030 0.6024; 0.3761 0.5980 0.8525; 0.3039 0.8229 0.2321; 0.4452 0.8234 0.4764; 0.2984 0.8199 0.7318; 0.4478 0.8234 0.9681; 0.6258 0.1514 0.1035; 0.6249 0.1512 0.3526; 0.6245 0.1541 0.6024; 0.6253 0.1474 0.8522; 0.5538 0.4267 0.2235; 0.6967 0.4283 0.4820; 0.5503 0.4263 0.7220; 0.6977 0.4251 0.9821; 0.6254 0.6528 0.1022; 0.6233 0.6481 0.3537; 0.6247 0.6503 0.6021; 0.6255 0.6461 0.8518; 0.5537 0.9247 0.2273; 0.6979 0.9328 0.4812; 0.5514 0.9291 0.7214; 0.6973 0.9230 0.9818; 0.8751 0.1014 0.1018; 0.8774 0.1003 0.3545; 0.8746 0.1032 0.6025; 0.8722 0.0981 0.8510; 0.8045 0.3239 0.2349; 0.9458 0.3273 0.4838; 0.8005 0.3212 0.7260; 0.9455 0.3202 0.9671; 0.8739 0.6045 0.1020; 0.8774 0.5988 0.3642; 0.8750 0.6018 0.8416; 0.8075 0.8230 0.2386; 0.9500 0.8230 0.4871; 0.7974 0.8231 0.7209; 0.9452 0.8238 0.9641"}}, "notes_on_the_results": {"doubts": ["A force of 1.08 eV/Å is left in the top of the route by the tetragonal structure, so its energy isn't given.", "In LDA, the top of the route by the tetragonal structure didn't settle, so it has no value there.", "A force of 2.42 eV/Å is left in the top of the route with the layers changing roles, so its energy isn't given.", "In r²SCAN and LDA, the top of the route with the layers changing roles didn't settle, so it has no value there.", "In r²SCAN the band with the layers changing roles settled on another way than in r²SCAN+rVV10, so its top isn't counted as this route's barrier.", "In LDA the band with the layers changing roles settled on another way than in r²SCAN+rVV10, so its top isn't counted as this route's barrier.", "In images of the route with the layers changing roles, our DFT code warned of no_initial_moments.", "The search for electronic states lowered the top of the route with the layers changing roles by 0.24 eV a cell in r²SCAN+rVV10 and 0.30 eV a cell in HSE06. The lower energy is used, but the atoms weren't relaxed again in that state.", "r²SCAN+rVV10 found no saddle near the free path's top, which was only relaxed across PET-MAD's path, and wasn't relaxed in other functionals."]}, "run_times": ["tighter r²SCAN+rVV10 relaxations of the phases in our DFT code, 6 runs (94 atoms): 53 to 163 s each on 8 vCPUs (AMD EPYC 9755, Intel Xeon).", "one route's r²SCAN+rVV10 relaxations and elastic bands in our DFT code, with starts and steps from PET-MAD, 4 runs (94 atoms): 1,385 to 9,720 s each on 8 vCPUs (AMD EPYC 9755, Intel Xeon 6975P-C).", "a search for paths with PET-MAD, and its r²SCAN+rVV10 saddles in our DFT code, 2 runs (94 atoms): 2,696 to 5,201 s each on 16 vCPUs (AMD EPYC 9755, Intel Xeon Platinum 8488C).", "r²SCAN+rVV10 single points in our DFT code, with a search for lower electronic states and Bader charges (94 atoms): 5,585 s on 8 vCPUs (AMD EPYC 9755).", "the phases, bands and saddle relaxed again in r²SCAN, in our DFT code, with steps from PET-MAD (94 atoms): 15,683 s on 8 vCPUs (AMD EPYC 9755).", "tighter r²SCAN relaxations of the phases in our DFT code (94 atoms): 546 s on 8 vCPUs (AMD EPYC 9755).", "r²SCAN single points in our DFT code, with a search for lower electronic states (94 atoms): 1,088 s on 8 vCPUs (AMD EPYC 9755).", "the phases, bands and saddle relaxed again in PBEsol, in our DFT code, with steps from PET-MAD (94 atoms): 10,889 s on 8 vCPUs (AMD EPYC 9755).", "tighter PBEsol relaxations of the phases in our DFT code (94 atoms): 251 s on 8 vCPUs (AMD EPYC 9755).", "PBEsol single points in our DFT code, with a search for lower electronic states (94 atoms): 242 s on 8 vCPUs (AMD EPYC 9755).", "the phases, bands and saddle relaxed again in LDA, in our DFT code, with steps from PET-MAD (94 atoms): 20,904 s on 8 vCPUs (Intel Xeon).", "tighter LDA relaxations of the phases in our DFT code (94 atoms): 186 s on 8 vCPUs (AMD EPYC 9755).", "LDA single points in our DFT code, with a search for lower electronic states (94 atoms): 892 s on 8 vCPUs (AMD EPYC 9755).", "HSE06 single points in our DFT code, with a search for lower electronic states (94 atoms): 211 s on one H100.", "r²SCAN+rVV10 single points in our DFT code, with a search for lower electronic states and Berry phases (94 atoms): 5,239 s on 8 vCPUs (AMD EPYC 9755).", "r²SCAN single points in our DFT code, with a search for lower electronic states and Berry phases (94 atoms): 5,267 s on 8 vCPUs (AMD EPYC 9755).", "PBEsol single points in our DFT code, with a search for lower electronic states and Berry phases (94 atoms): 960 s on 8 vCPUs (AMD EPYC 9755).", "LDA single points in our DFT code, with a search for lower electronic states and Berry phases (94 atoms): 2,767 s on 8 vCPUs (AMD EPYC 9755)."]}